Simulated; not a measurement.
{"formula": "PdIn6Bi2", "space_group": "P-62m", "property": "optical response and colour of a metal", "method": {"name": "r²SCAN+rVV10", "program": "dft", "known_error": "In our tests on 21 metals, its reflectance near 633 nm missed the measured one by 4 percentage points in the median, but by 19 to 28 in copper, TiN and AuAl₂, and in an earlier test by 38 in VN."}, "notes": ["The spectrum is that of independent particles, without local fields or spin–orbit coupling. The free electrons' damping isn't calculated, but taken as 0.1 eV. The transitions between bands are smeared by 0.1 eV, and their lifetimes, which would smooth peaks and dips, are left out.", "A reflectance is a flat surface's at normal incidence, and the colour is that of its mirror reflection in daylight. They and ε are means over polarisations. The film is free-standing and has that mean ε, and the sunlight is AM1.5G. The sphere is far smaller than the wavelength, and a value for a range is a mean over photon energy. The dip is the lowest clear local minimum from 390 to 750 nm, and its place is only rough.", "The lowest plasmon is taken as the first energy at which ε₁ rises through zero with an ε₂ under 2, or under 5 if that zero is sharp. The strongest peak of energy loss can lie far higher. Over 8 eV ε₁ often grazes zero, so the plasmon can be many eV wide, and another zero could have counted. Its energy hasn't been tested against measurement."], "values": {"unscreened_plasma_energy_of_free_electrons_eV": 5.26, "least_unscreened_plasma_energy_over_polarisations_eV": 4.96, "polarisation_of_plasmon_and_onset": "none, as they are those of the mean ε", "lowest_plasmon_eV": 11.87, "interband_onset_eV": null, "reflectance_percent": {"450 nm": 76, "550 nm": 78, "633 nm": 75, "650 nm": 75}, "permittivity_at_633_nm": {"ε1": -22, "ε2": 32}, "dip_in_reflectance": {"wavelength_nm": 670, "reflectance_percent": 74}, "interband_ε2": {"0.5 eV": 99, "0.75 eV": 87, "1 eV": 81, "1.25 eV": 65, "1.5 eV": 43, "2 eV": 31, "3 eV": 10, "5 eV": 3.4}, "plasmonic_quality_−ε1/ε2_at_633_nm": 0.71, "colour_CIELAB": {"L*": 91, "a*": -2, "b*": 1, "C*": 2}, "sunlight_absorbed_by_an_opaque_piece_percent": 23, "daylight_through_a_10_nm_film_percent": 13, "width_of_hyperbolic_range_eV": 0.0, "absorption_of_a_small_sphere_in_water_um2_per_um3": {"400 to 700 nm": 9.0, "700 to 1350 nm": 2.3}, "mean_interband_ε2_from_800_to_2500_nm": 75}, "structure": {"cell": {"a": 7.977, "c": 4.259}, "sites": [["Pd", "1a", 0, 0, 0], ["In", "3f", 0.3622, 0, 0], ["In", "3g", 0.7651, 0, 0.5], ["Bi", "2d", "1/3", "2/3", 0.5]], "relaxed_in": "r²SCAN+rVV10", "starting_structure": "a calculated one from the Alexandria database"}, "ground_state": {"method": "r²SCAN+rVV10", "program": "dft", "energy_above_hull_meV_per_atom": 72, "magnetic_order": "none"}, "notes_on_the_results": {"notes": ["The free electrons' plasma energy is 5.26 eV (5.4 across c and 5.0 along c). With the transitions between bands, the lowest plasmon lies at 11.87 eV, where the mean ε₁ rises through zero and ε₂, with the free electrons' part, is 0.45.", "The mean ε₂ of the transitions between bands is already over 1 at 0.3 eV, the lowest energy that is looked at, so no onset is given. A clear window, in which it stays under 1 just above the plasmon, is looked for only where the plasmon lies under 5 eV.", "At 633 nm, by axis, ε is −29 + 29i across c and −9.9 + 37i along c. Depending on the polarisation, it reflects 79% across c and 68% along c, a contrast of 11 points.", "The absorption of a small sphere of it in water has no strong, clear peak between 0.5 and 5 eV, but rises to 115 μm² per μm³ by 5 eV. The sphere's plasmon needs ε₁ near −3.5 and a small ε₂."]}, "run_times": {"this_property": ["r²SCAN+rVV10 single point with independent-particle optics (9 atoms, 360 k-points, 135 bands, k·p interpolation between the k-points): 2.0 min on 4 vCPUs (AMD EPYC)."]}}